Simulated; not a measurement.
{"formula": "ZrAsS", "space_group": "Immm", "property": "band gap", "method": {"name": "HSE06, without phonons or spin–orbit coupling", "program": "dft", "known_error": "In our tests HSE06 closed several narrow gaps, of up to 0.3 eV, and an optical one of 0.75 eV. A zero can also be false where the real crystal has a lower symmetry."}, "notes": ["The calculation keeps the crystal's symmetry, so it could miss a gap that needs orbitals or charges to order, or atoms to pair."], "values": {"band_gap_eV": 0.0}, "structure": {"cell": {"a": 3.646, "b": 5.111, "c": 12.468}, "sites": [["Zr", "4i", 0, 0, 0.3612], ["As", "4g", 0, 0.2367, 0], ["S", "4j", 0.5, 0, 0.2124]], "relaxed_in": "r²SCAN", "starting_structure": "a calculated one, made by putting other elements into a structure from the Materials Project or the Crystallography Open Database and relaxing it with the learned potential PET-OMat"}, "ground_state": {"method": "r²SCAN", "program": "dft", "energy_above_hull_meV_per_atom": 0, "band_gap_eV": 0.0, "magnetic_order": "none"}, "notes_on_the_results": {"notes": ["The valence and conduction bands overlap, by at least 0.27 eV."]}, "run_times": {"this_property": ["HSE06 single point with band energies (6 atoms, 144 k-points, bands at 12 k-points): 2.1 min on 16 vCPUs (AMD EPYC)."]}}